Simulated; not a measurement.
{"formula": "Ca2Fe2Ge2C", "space_group": "C2/m", "property": "magnetic ground state among collinear orders", "method": {"name": "r²SCAN", "program": "dft", "known_error": "On metals of V to Ni other than oxides and halides in our tests, it told rightly whether a magnet has a net moment or is an antiferromagnet in 82 of 96, made strong magnets' net moments 14% too large on average, and gave moments to 13 of 22 that have no magnetic order. Its competing phases and elements may have used any of our builds. Put on one zero, their energies agreed within 0.13 meV per atom in nine of ten, but about one magnetic run in fifty ended in another state."}, "notes": ["The moments are spins alone, and a site's is that within a sphere whose radius is about 0.4 of its atom's shortest bond.", "r²SCAN puts the magnetic metals Cr, Fe and Co too low in energy beside many of their compounds, so one that has been made can seem unstable, most of all where that element is among its competing phases.", "Plain r²SCAN's moments in the antiferromagnetic metals that we tested were about right where the measured ones are large, but 1 to 2 μB too high where those are about 2 μB or less. Plain r²SCAN also gives moments, small or large, to many metals that have no magnetic order."], "caution": "Some of these results are doubtful; see the notes after them.", "structure": {"cell": {"a": 10.911, "b": 4.056, "c": 7.076, "beta": 129.92}, "sites": [["Ca", "4i", 0.4361, 0, 0.7075], ["Fe", "4i", 0.1942, 0, 0.0863], ["Ge", "4i", 0.1562, 0, 0.7098], ["C", "2a", 0, 0, 0]], "relaxed_in": "r²SCAN", "starting_structure": "a calculated one, made by putting other elements into a structure from the Materials Project or the Crystallography Open Database and relaxing it with the learned potential PET-OMat"}, "values": {"magnetic_order": "antiferromagnetic", "kind_of_order_is_decided_in_this_method": true, "net_moment_μB_per_formula_unit": 0.0, "site_moments_μB": {"Fe": [1.97, -1.97]}, "list_of_orders": [{"order": "the ground state's order (spins opposed in all of the Fe–Fe pairs at 3.00 Å, all at 3.58 Å and all at 5.35 Å)", "energy_meV_per_magnetic_atom": -257}, {"order": "spins opposed in all of the Fe–Fe pairs at 3.00 Å, all at 3.58 Å and none at 5.35 Å", "energy_meV_per_magnetic_atom": -223}, {"order": "spins opposed in none of the Fe–Fe pairs at 3.00 Å, all at 3.58 Å and all at 5.35 Å", "energy_meV_per_magnetic_atom": -154}, {"order": "spins opposed in none of the Fe–Fe pairs at 3.00 Å, all at 3.58 Å and none at 5.35 Å", "energy_meV_per_magnetic_atom": -144}, {"order": "parallel spins (1.2 μB on Fe)", "energy_meV_per_magnetic_atom": 0}]}, "ground_state": {"method": "r²SCAN", "program": "dft", "energy_above_hull_meV_per_atom": 103}, "notes_on_the_results": {"notes": ["By their coarse meshes of k-points, the list's energies can be several meV off.", "Spins are opposed in all of the Fe–Fe pairs at 3.00 Å and in all at 3.58 Å. The spins form alternating (1 0 −1) layers, 1.5 to 2.0 Å apart.", "This is the lowest state found from 26 collinear starts. The list's distances and energies, per Fe, are from rougher runs with fewer k-points, on one structure close to the final one. With the two compared states relaxed and with the full k-points, this state lies 141 meV per Fe below the state without moments. The list leaves out further states, from −98 up."]}}